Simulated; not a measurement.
{"formula": "CuTaS3", "space_group": "Pnma", "property": "elastic stiffness", "method": {"name": "r²SCAN, from the stresses under strains of about 1% with the atoms relaxed, at 0 K", "program": "dft", "known_error": "In our tests of r²SCAN on semiconductors and insulators without moments, the bulk modulus was typically 6% from the measured one (167 crystals), and the shear modulus 4%, mostly too high (57)."}, "notes": ["The constants are the independent ones, in Voigt's notation, with x along a and y in the plane of a and b.", "The first three moduli are a polycrystal's, as Hill's means of Reuss's and Voigt's bounds, and they give the sound speeds and the Debye temperature. The hydrostatic bulk modulus is a single crystal's, in the limit of zero pressure. The minimum conductivity is Cahill's estimate of what vibrations alone would carry in the same solid fully disordered, at high temperature, and isn't the crystal's.", "An elastically stable crystal can still have unstable vibrations.", "The values leave out spin–orbit coupling.", "The remaining notes are on the crystal's structure and ground state.", "r²SCAN puts Cu's and Ag's filled d levels too high, so such a compound's gap is typically 0.6 to 1.1 eV too narrow, and can close."], "structure": {"cell": {"a": 9.555, "b": 3.509, "c": 11.871}, "sites": [["Cu", "4c", 0.2289, 0.25, 0.2138], ["Ta", "4c", 0.3937, 0.25, 0.8679], ["S", "4c", 0.2765, 0.25, 0.4011], ["S", "4c", 0.4196, 0.25, 0.0985], ["S", "4c", 0.4164, 0.25, 0.6765]], "relaxed_in": "r²SCAN", "starting_structure": "a measured one from the Crystallography Open Database"}, "values": {"bulk_modulus_GPa": 49.4, "shear_modulus_GPa": 28.0, "young_modulus_GPa": 70.6, "poisson_ratio": 0.26, "elastically_stable": true, "elastic_constants_GPa": {"C11": 68.7, "C12": 32.8, "C13": 33.4, "C22": 154, "C23": 21.9, "C33": 67.1, "C44": 22.9, "C55": 36.3, "C66": 24.1}, "density_g_per_cm3": 5.68, "hydrostatic_bulk_modulus_GPa": 46.9, "bulk_modulus_bounds_GPa": [46.9, 51.8], "shear_modulus_bounds_GPa": [25.8, 30.1], "universal_anisotropy_index": 0.93, "bulk_over_shear_modulus": 1.76, "young_moduli_along_x_y_z_GPa": [48.8, 138, 50.6], "linear_compressibilities_along_x_y_z_per_TPa": [8.23, 3.35, 9.71], "longitudinal_sound_speed_km_per_s": 3.9, "transverse_sound_speed_km_per_s": 2.22, "mean_sound_speed_km_per_s": 2.47, "debye_temperature_K": 271, "minimum_lattice_thermal_conductivity_W_per_m_K": 0.63}, "ground_state": {"method": "r²SCAN", "program": "dft", "energy_above_hull_meV_per_atom": 0, "magnetic_order": "none"}, "run_times": {"this_property": ["r²SCAN relaxation in a fixed cell for the elastic constants, 7 runs (20 atoms, 144 k-points): from 20 s (3 steps) to 81 s (6 steps) on 16 vCPUs (AMD EPYC), summing to 5.2 min.", "r²SCAN single point for the elastic constants (20 atoms, 144 k-points): 12 s on 16 vCPUs (AMD EPYC).", "Together these used 87 vCPU-minutes."]}}